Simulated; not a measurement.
{"formula": "Y4MgIn2", "space_group": "R-3m", "property": "Bader charges", "method": {"name": "r²SCAN, with Bader's analysis of the density", "program": "our DFT code", "known_error": "In our tests on over 100 crystals, our DFT code's and VASP's mean charges of an element differed by 0.01 e in the median, and by about 0.3 e at most, in perchlorates, where our DFT code's match a calculation with all the electrons."}, "notes": ["Sites are numbered by element in the order of the structure's list, and are given only where an element's atoms differ by 0.05 e or more.", "A Bader charge is not an oxidation state: in a salt it's usually smaller, and in an alloy it also counts how the atoms share the space.", "Our own script averages the atoms' charges, and gives any maximum of the density on a bond between two like atoms of a non-metal or metalloid to those atoms.", "Electrons between the atoms, as in an electride, count as an atom's unless the density has a maximum there."], "caution": "The crystal's structure or ground state is in some doubt; see the notes after the results.", "structure": {"cell": {"a": 5.258, "c": 25.355}, "sites": [["Y", "6c", 0, 0, 0.1304], ["Y", "6c", 0, 0, 0.3835], ["Mg", "3a", 0, 0, 0], ["In", "6c", 0, 0, 0.2546]], "relaxed_in": "r²SCAN", "starting_structure": "a calculated one from the Alexandria database"}, "values": {"mean_charges_e": {"Y": 1.28, "Mg": 0.51, "In": -2.82}, "charges_of_unlike_sites_e": {"Y1": 1.22, "Y2": 1.34}, "mean_basin_volumes_Å3": {"Y": 21.8, "Mg": 16.6, "In": 49.4}}, "ground_state": {"method": "r²SCAN", "program": "our DFT code", "energy_above_hull_meV_per_atom": 93, "magnetic_order": "antiferromagnetic", "kind_of_order_is_decided_in_this_method": false}, "notes_on_the_results": {"notes": ["The remaining notes are on the crystal's structure and ground state.", "The magnetic order is undecided, since the lowest states are too close to rank with confidence. DFT often gives a metal weak moments that the real one lacks, so this one's may not be real."]}, "run_times": {"this_property": ["Our DFT code, r²SCAN single point with Bader charges (14 atoms, 256 k-points, spin-polarised): 41 s on 16 vCPUs (Intel Xeon)."]}}